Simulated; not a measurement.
{"formula": "YScPdPt", "space_group": "Amm2", "property": "relaxed structure and formation energy", "method": {"name": "r²SCAN", "program": "our DFT code", "known_error": "On alloys and other crystals with few anions or none in our tests, it missed measured formation enthalpies by 0.05 eV per atom and volumes by 1.5% on average. Its competing phases and elements may have used any of our builds. Put on one zero, their energies agreed within 0.13 meV per atom in nine of ten, but about one magnetic run in fifty ended in another state."}, "notes": ["A learned potential took the relaxation's first steps, and DFT finished it. No distortion of lower symmetry was looked for, except any that an order of spins or orbitals brings, so the crystal may be unstable against one.", "The values with spin–orbit coupling rest on a further run, with no atom moved. All the others leave it out. In our tests on six compounds, our DFT code and VASP differed by 0.01 eV per atom on average in the coupling's effect on the formation energy.", "The hull is built from a list of measured and predicted phases of these elements, in the same method. Most of those were relaxed by a learned potential and then loosely by DFT, which in a few left the potential's cell as it was.", "In our tests the cohesive energies of 22 transition metals missed by 0.4 eV per atom on average, and a compound carries its elements' errors in proportion.", "The states at the Fermi level are averaged over about 0.1 eV.", "Our list of phases has no other structure of this formula, so none was compared."], "values": {"formation_energy_eV_per_atom": -1.093, "energy_above_hull_meV_per_atom": 47, "cohesive_energy_eV_per_atom": 5.58, "band_gap_eV": 0.0, "states_at_fermi_level_per_eV_per_atom": 0.63, "unenhanced_sommerfeld_coefficient_mJ_per_K2_per_mol_of_atoms": 1.48, "density_g_per_cm3": 8.85, "volume_Å3_per_atom": 20.43, "magnetic_order": "none", "formation_energy_with_spin_orbit_eV_per_atom": -1.078, "band_gap_with_spin_orbit_eV": 0.0, "states_at_fermi_level_with_spin_orbit_per_eV_per_atom": 0.61, "dimensions_of_bonding": 3, "is_polar": true, "nearest_neighbours_Å": {"Y–Pd": 2.74, "Sc–Pt": 2.83}, "neighbours": {"Y": "3 Pd (1 at 2.74 and 2 at 2.92 Å), 4 Pt at 2.94 Å, 6 Sc (2 at 3.58 and 4 at 3.67 Å) and 2 Y at 3.59 Å", "Sc": "3 Pt (1 at 2.83 and 2 at 2.85 Å), 4 Pd at 2.92 Å, 6 Y (2 at 3.58 and 4 at 3.67 Å) and 2 Sc at 3.59 Å", "Pd": "3 Y (1 at 2.74 and 2 at 2.92 Å), 2 Pt at 2.85 Å and 4 Sc at 2.92 Å", "Pt": "3 Sc (1 at 2.83 and 2 at 2.85 Å), 2 Pd at 2.85 Å and 4 Y at 2.94 Å"}, "shortest_distances_of_other_pairs_Å": {"Pd–Pd": 3.59, "Pt–Pt": 3.59}, "lowest_mixture_of_other_formulas": [{"formula": "Sc2PdPt", "space_group": "Fm-3m", "share_of_atoms": 0.5, "formation_energy_eV_per_atom": -1.134, "structure_is_from": "the Materials Project"}, {"formula": "Y2PdPt", "space_group": "Pmc2_1", "share_of_atoms": 0.5, "formation_energy_eV_per_atom": -1.147, "structure_is_by_analogy": true}], "energy_above_that_mixture_meV_per_atom": 47}, "structure": {"cell": {"a": 4.512, "b": 3.592, "c": 10.084}, "sites": [["Y", "2a", 0, 0, 0], ["Sc", "2b", 0.5, 0, 0.2751], ["Pd", "2a", 0, 0, 0.7286], ["Pt", "2b", 0.5, 0, 0.5558]], "relaxed_in": "r²SCAN", "before_relaxation": {"source": "a calculated one from the Alexandria database", "space_group": "Amm2", "cell": {"a": 4.502, "b": 3.632, "c": 10.17}, "sites": [["Y", "2a", 0, 0, 0], ["Sc", "2b", 0.5, 0, 0.2761], ["Pd", "2a", 0, 0, 0.7286], ["Pt", "2b", 0.5, 0, 0.5553]]}}, "notes_on_the_results": {"notes": ["The formation energy is relative to hcp Y (ferromagnetic in r²SCAN, unlike the real metal; the moments lower that metal by about 40 meV per Y atom), hcp Sc (ferromagnetic in r²SCAN, unlike the real metal; the moments lower that metal by about 40 meV per Sc atom), fcc Pd (ferromagnetic in r²SCAN, unlike the real metal; the moments lower that metal by about 10 meV per Pd atom) and fcc Pt.", "No lower state came from starting with parallel or opposed spins."]}, "run_times": {"relaxation_and_ground_state": ["The learned potential PET-MAD, first guess at the structure, which DFT may not use (4 atoms): 14 s on 4 vCPUs (AMD EPYC).", "Our DFT code, r²SCAN single point, 11 runs: from 6 s (4 atoms, 384 k-points, light settings) to 35 s (8 atoms, 192 k-points, spin-polarised, light settings) on 4 vCPUs (AMD EPYC), summing to 3.5 min.", "Our DFT code, r²SCAN relaxation (4 atoms, 480 k-points, 6 steps): 20 s on 4 vCPUs (AMD EPYC).", "Our DFT code, r²SCAN relaxation (4 atoms, 2,560 k-points, 6 steps): 29 s on 16 vCPUs (AMD EPYC).", "Our DFT code, r²SCAN single point with band energies (4 atoms, 576 k-points, bands at 446 k-points): 21 s on 4 vCPUs (AMD EPYC).", "Our DFT code, r²SCAN single point with density of states (4 atoms, 1,944 k-points): 30 s on 4 vCPUs (AMD EPYC).", "Our DFT code, r²SCAN+SOC single point with density of states (4 atoms, 1,944 k-points): 37 s on 16 vCPUs (AMD EPYC).", "Together these used 37 vCPU-minutes."]}}